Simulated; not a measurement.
{"formula": "Na2ThPa2Te6", "space_group": "C2/m", "property": "Bader charges", "method": {"name": "r²SCAN+rVV10, with Bader's analysis of the density", "program": "our DFT code", "known_error": "In our tests on over 100 crystals, our DFT code's and VASP's mean charges of an element differed by 0.01 e in the median, and by about 0.3 e at most, in perchlorates, where our DFT code's match a calculation with all the electrons."}, "notes": ["A Bader charge is not an oxidation state: in a salt it's usually smaller, and in an alloy it also counts how the atoms share the space.", "Our own script averages the atoms' charges, and gives any maximum of the density on a bond between two like atoms of a non-metal or metalloid to those atoms.", "Electrons between the atoms, as in an electride, count as an atom's unless the density has a maximum there.", "The values leave out spin–orbit coupling.", "The remaining notes are on the crystal's structure and ground state.", "Few compounds of Pa have been made, so a missing competing phase is likelier than usual.", "A partly filled 5f shell has several states in r²SCAN, and a calculation can end in one that is up to 0.1 eV per atom above the lowest, with another gap and another ranking of the magnetic orders. In our tests, r²SCAN's volumes for metals with moments on uranium, plutonium or americium ran from 6% too small to 15% too large.", "The ground state's moments on protactinium are the spins alone, without the orbital moments that spin–orbit coupling brings. The real moments on protactinium, and their order, may be quite different, and in many such metals they vanish.", "DFT can miss strong correlation in the 5f bands of protactinium, so the real states at the Fermi level may be quite different.", "r²SCAN+rVV10 can give a metal moments that are too large, or that the real one lacks, and can choose the wrong order."], "caution": "The crystal's structure or ground state is in some doubt; see the notes after the results.", "values": {"mean_charges_e": {"Na": 0.85, "Th": 1.91, "Pa": 1.77, "Te": -1.19}, "mean_basin_volumes_Å3": {"Na": 9.9, "Th": 24.8, "Pa": 24.2, "Te": 47.2}}, "structure": {"cell": {"a": 7.674, "b": 13.046, "c": 7.929, "beta": 107.98}, "sites": [["Na", "4g", 0, 0.1658, 0], ["Th", "2c", 0, 0, 0.5], ["Pa", "4h", 0, 0.3345, 0.5], ["Te", "4i", 0.2558, 0, 0.2533], ["Te", "8j", 0.2511, 0.1665, 0.7452]], "relaxed_in": "r²SCAN+rVV10", "starting_structure": "a calculated one from the Alexandria database"}, "ground_state": {"method": "r²SCAN+rVV10", "program": "our DFT code", "energy_above_hull_meV_per_atom": 62, "magnetic_order": "antiferromagnetic"}, "notes_on_the_results": {"notes": ["The remaining notes are on the crystal's structure and ground state.", "Spin–orbit coupling takes the ground state's density of states at the Fermi level from 0.60 to 0.77 per eV per atom. So large a change may come from a sharp peak, and is then unreliable."]}, "run_times": {"this_property": ["Our DFT code, r²SCAN+rVV10 single point with Bader charges (22 atoms, 147 k-points, spin-polarised): 4.5 min on 16 vCPUs (Intel Xeon)."]}}